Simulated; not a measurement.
{"property": "adsorption energy", "adsorbate": "EtOH", "adsorbate_name": "ethanol", "adsorbate_formula": "C2H6O", "surface": "a free sheet of graphene", "series": ["Adsorption of water and the alcohols, ROH, on a free sheet of graphene, changing the group R", "Adsorption of ethyl compounds, EtX, on a free sheet of graphene, changing the head group X", "Adsorption of EtOH on layered materials, changing the material"], "definition": "The energy of the slab with one adsorbate, less those of the relaxed clean slab and the free adsorbate, so that a negative one means binding. It has no zero-point, thermal or spin–orbit term.", "method": "Plane-wave PAW DFT, with a dipole correction and Gaussian smearing of 0.2 eV, extrapolated to none. r²SCAN+rVV10 relaxed the slabs at a cutoff of 570 eV with a shifted 3×3 mesh. rev-vdW-DF2 and RPBE-D3 are self-consistent single points on those structures, at 510 eV. D3 is the dftd3 library's, with zero damping for RPBE. The free adsorbate is in a box, at Γ with 0.01 eV of smearing, relaxed from a conformer that the learned potential OrbMol chose. The DFT code's cutoffs are the middle of a smooth edge, and its single points have its search for lower electronic states. The slab's runs have no spin.", "slab": "The sheet has the bulk crystal's lattice, and one atom is held so that it can't drift. Its cell has 50 C, and one adsorbate on one side, which is 0.77 per nm².", "search": "The learned potential PET-MAD with D3 and another learned potential proposed poses from 240 starts and 48 further moves. DFT took a few steps in 10 trials, and went on to relax 4. The search was for the whole molecule, and didn't look for its reactions, whose products may lie much lower. Starts were put in contact, so a barrier may lie between the gas and a structure here.", "known_errors": "Against 9 measured energies of hydrocarbons, N₂ and CO on graphite or graphene, r²SCAN+rVV10 passed our check. It missed them by 0.01 eV on average (3% of their mean), and changes between like cases by 0.02 eV (7%). The other methods' errors in the energies were 6% in rev-vdW-DF2 and 6% in RPBE-D3. In 76 adsorptions of molecules on silicon and, less often, its oxide and nitride, mostly weak ones, the mean differences from our values corrected to CCSD(T) were 8% (0.05 eV) for r²SCAN+rVV10, 10% for rev-vdW-DF2, 12% for ωB97M-V, 15% for RPBE-D3 and 17% for HSE06-D3. In 70 random cases, two searches that were at least as thorough as this one differed by over 0.05 eV in five (by up to 1.2 eV, or about 50%), and in a sixth only one of them found a minimum with the molecule whole. So a lower structure is missed in a few per cent or more. In 25 cases, 1.3 to 2 times the area moved the energy by 0.02 eV on average (1%), and 0.19 at most. In 27 cases on nine crystalline faces, a slab half as thick again moved it by 0.01 eV on average (1%) and 0.08 at most, but on rutile TiO₂(110) the thickness moved it by up to 0.3 eV (12%).", "adsorption_energy_eV": {"r²SCAN+rVV10": -0.29, "rev-vdW-DF2": -0.26, "RPBE-D3": -0.3}, "agreement": "The 3 functionals agree on the sign. They span 0.04 eV, or 14% of r²SCAN+rVV10's value.", "in_r²SCAN+rVV10": {"geometry": {"about": "A bond here is a distance within 0.4 Å of the sum of two covalent radii, or 0.3 Å with H.", "binding": "No atom of it is within bonding distance of the surface, and it has no ordinary hydrogen bond.", "pair_that_comes_nearest_to_a_bond_ang": {"adsorbate H to surface C": 2.63}, "height_of_its_lowest_O_over_the_outermost_C_ang": 3.17, "largest_move_in_the_slab_but_for_H_ang": {"C": 0.01}, "shortest_distance_to_its_periodic_images_ang": 9.22}, "parts_of_the_energy_eV": {"straining_the_slab": 0.0, "straining_the_adsorbate": 0.0, "joining_the_two_in_those_shapes": -0.29}, "rVV10's_term_within_the_whole_eV": -0.17, "bader_charges_e": {"net_on_the_adsorbate's_atoms": -0.01}, "dipole_of_the_free_adsorbate_debye": 1.54, "work_function_clean_and_covered_eV": [4.27, 4.51], "structure": {"about": "In Å, from the slab's nearest atom, with z along the outward normal.", "cell_ang": [[12.274, 0.0, 0.0], [-6.137, 10.629, 0.0], [0.0, 0.0, 21.0]], "adsorbate": ["C -0.55 1.69 3.59", "C -1.77 0.81 3.42", "O -1.43 -0.56 3.19", "H 0.07 1.67 2.68", "H 0.06 1.36 4.43", "H -0.85 2.73 3.76", "H -2.37 0.80 4.33", "H -2.41 1.19 2.61", "H -0.84 -0.58 2.43"], "nearest_atoms_of_the_slab": ["C 0.00 0.00 0.00", "C 0.00 -1.42 0.00", "C -1.23 0.71 0.00", "C -2.46 0.00 0.00", "C -1.23 -2.13 0.00", "C 0.00 2.83 0.01", "C -3.68 0.71 0.01", "C 1.23 2.13 0.01", "C -1.23 2.13 0.00", "C -2.46 -1.42 0.00", "C -3.68 2.12 0.01", "C 1.23 0.71 0.01", "C -2.46 2.83 0.01", "C 1.23 -2.13 0.01", "C 0.00 4.25 0.02", "C 2.46 2.83 0.02", "C -4.91 0.00 0.02", "C -1.23 -3.54 0.02"]}}, "orbital_levels_from_the_vacuum_eV": {"about": "An empty level within 1.2 eV of the vacuum is left out.", "r²SCAN+rVV10": {"free_adsorbate": {"highest_filled": -6.51}}}, "runs_below": "They are those on the slab with its adsorbate, and any that ran out of memory. The references' had like inputs, and are left out with their warnings. The first steps were stopped after six on purpose, which the DFT code can call a failure.", "run_times": ["relaxations with a learned potential, and not DFT (59 atoms): 23 s on one shared H100.", "search for poses with the learned potential PET-MAD-S 1.6.0 and D3 (59 atoms): 1,228 s on 16 vCPUs (AMD EPYC).", "r²SCAN+rVV10 first steps from several poses in the DFT code, 3 runs (59 atoms): 245 to 427 s each on 8 vCPUs (AMD EPYC).", "r²SCAN+rVV10 relaxation, 4 runs (59 atoms): 36 to 234 s each on 8 vCPUs (AMD EPYC).", "r²SCAN+rVV10 single point, 2 runs (59 atoms): 39 to 93 s each on 8 vCPUs (AMD EPYC).", "rev-vdW-DF2 and RPBE single points (59 atoms): 67 s on 8 vCPUs (AMD EPYC)."]}